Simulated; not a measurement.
{"formula": "Na4YSc3Se8", "space_group": "R-3m", "property": "band gap", "method": {"name": "HSE06, without phonons or spin–orbit coupling, but for the values that name the coupling", "program": "dft", "known_error": "In our tests on 150 semiconductors to which it gave 1 to 4 eV, HSE06 missed the measured gap by 0.3 eV on average, and was up to about 1 eV too narrow in ionic ones."}, "notes": ["Whether the gap is direct is left open, since the calculated cell is nearly 4 copies of a smaller one, whose bands it folds together.", "The change that spin–orbit coupling makes to the gap is from HSE06 made self-consistent with it.", "In our tests on 16 gaps under 4 eV, HSE06 with the coupling was 0.2 eV narrower than measured on average, and it can be 1 eV narrower in an ionic crystal."], "values": {"band_gap_eV": 2.31, "gap_type": null, "least_direct_gap_eV": null, "band_gap_with_spin_orbit_eV": 2.15}, "structure": {"cell": {"a": 7.962, "c": 20.681}, "sites": [["Na", "3a", 0, 0, 0], ["Na", "9e", 0.5, 0, 0], ["Y", "3b", 0, 0, 0.5], ["Sc", "9d", 0.5, 0, 0.5], ["Se", "6c", 0, 0, 0.2393], ["Se", "18h", 0.1614, 0.8386, 0.0921]], "relaxed_in": "r²SCAN", "starting_structure": "a calculated one from the Alexandria database"}, "ground_state": {"method": "r²SCAN", "program": "dft", "energy_above_hull_meV_per_atom": 8, "band_gap_eV": 1.75, "magnetic_order": "none"}, "run_times": {"this_property": ["HSE06 single point with band energies, 2 runs (16 atoms, bands at 3 k-points): 37 s (25 k-points) and 43 s (3×3×3 k-mesh) on 16 vCPUs (Intel Xeon).", "r²SCAN+SOC single point with band energies (16 atoms, 16 k-points, with a search for the band edges over many further k-points): 14 s on 16 vCPUs (Intel Xeon).", "HSE06+SOC single point (16 atoms, 25 k-points): 2.0 min on 32 vCPUs (Intel Xeon).", "Together these used 89 vCPU-minutes."]}}